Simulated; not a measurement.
{"formula": "BaPtAs", "space_group": "P2_13", "property": "vacancy", "of": {"defect": "As vacancy", "charge": 0}, "method": {"name": "r²SCAN+rVV10 supercell, relaxed in a fixed cell", "program": "dft", "known_error": "In 25 pure metals the vacancy's energy was 0.3 eV from the measured one on average and up to 1.1 eV off; no alloy or metallic compound was checked, and of magnetic compounds only two oxides, whose O vacancies were 0.3 and 0.9 eV too high."}, "notes": ["It is in a supercell of 48 atoms that repeats every 11.7 Å.", "In the compound the chemical potential of As is at most its element's, and wherever it is lower, the vacancy costs less by as much.", "The values leave out spin–orbit coupling."], "caution": "The crystal's structure or ground state is in some doubt; see the notes after the results.", "structure": {"cell": {"a": 6.728}, "sites": [["Ba", "4a", 0.1132, 0.1132, 0.1132], ["Pt", "4a", 0.4034, 0.4034, 0.4034], ["As", "4a", 0.8287, 0.8287, 0.8287]], "relaxed_in": "r²SCAN+rVV10", "starting_structure": "a calculated one from the Materials Project"}, "values": {"formation_energy_with_its_atom_put_in_its_element_eV": 3.27, "the_same_with_no_atom_moved_eV": 3.55, "element_as": "grey As (space group R-3m)", "change_of_net_moment_muB": 0.0}, "ground_state": {"method": "r²SCAN+rVV10", "program": "dft", "energy_above_hull_meV_per_atom": 0, "magnetic_order": "none"}, "notes_on_the_results": {"notes": ["Relaxing moves the nearest atoms: 3 Pt by 0.27 Å outwards.", "A learned potential (PET-OMat) gave DFT its first guess. It also pushed the atoms around this vacancy to look for other minima, and the lowest that it reached in that way led DFT to the same energy as another starting structure.", "The remaining notes are on the crystal's structure and ground state.", "Only estimates put some other structures of this formula higher, so one may still be lower. They rest partly on a stored DFT result in the DFT code's r²SCAN, shifted by a fit to the scale of the DFT code's r²SCAN+rVV10, and partly on a structure that a learned potential relaxed, and DFT didn't."]}, "run_times": {"this_property": ["The learned potential PET-OMat, relaxations of a supercell with a vacancy (47 atoms, 1 defect position): 43 s on 16 vCPUs (AMD EPYC).", "r²SCAN+rVV10 relaxation in a fixed cell, 3 runs (3×3×3 k-mesh): from 43 s (48 atoms, 4 steps) to 51 s (47 atoms, 5 steps) on 16 vCPUs (AMD EPYC), summing to 2.4 min.", "r²SCAN+rVV10 single point, 7 runs: from 12 s (12 atoms, 500 k-points) to 90 s (47 atoms, 5×5×5 k-mesh) on 16 vCPUs (AMD EPYC), summing to 6.1 min.", "r²SCAN+rVV10 single point (12 atoms, 108 k-points): 15 s on 4 vCPUs (AMD EPYC).", "Together these used 2.5 vCPU-hours.", "Its runs, timed or not, include those on the perfect crystal, but not any shared ones behind its element's energy."]}}